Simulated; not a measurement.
{"formula": "Ti2Pd2InGa", "space_group": "P-6m2", "property": "electric field gradients and quadrupole couplings", "method": {"name": "r²SCAN", "program": "our DFT code", "known_error": "In our tests on 74 crystals, none a known magnet or with a U, 83 quadrupole couplings lay typically 10% from the measured ones, but small ones can be far off, and in four salts with nearly degenerate d orbitals Fe's Mössbauer splittings were mostly 1.6 to 3 times too large."}, "notes": ["The gradients are for atoms at rest. Vzz is the tensor's principal value of largest size. A coupling is the size of eQVzz/h, for the isotope's tabulated quadrupole moment Q (Stone, IAEA, INDC(NDS)-0833, 2021). A site's number counts its element's sites in the structure's order.", "Spin–orbit coupling is left out, which can move the gradients at and beside In. In our tests it moved some heavy elements' by next to nothing, and Bi's in Bi₂Se₃ by over half.", "The gradients are those of the magnetic state, whose order, uneven filling of the orbitals or slight distortion can give a site a gradient or an asymmetry that the structure's symmetry forbids. Where it makes a site's atoms differ, the largest is given. An NQR line leaves out the hyperfine field of that order, which would split it."], "caution": "Some of these results are doubtful; see the notes after them.", "values": {"sites": {"Ti": {"Vzz_1e21_V_per_m2": -4.1, "asymmetry": 0.02, "isotope": "49Ti", "quadrupole_coupling_size_MHz": 24.5, "highest_NQR_line_MHz": 5.25}, "Pd1": {"Vzz_1e21_V_per_m2": 5.32, "asymmetry": 0.03, "isotope": "105Pd", "quadrupole_coupling_size_MHz": 84.9, "highest_NQR_line_MHz": 25.5}, "Pd2": {"Vzz_1e21_V_per_m2": 7.52, "asymmetry": 0.04, "isotope": "105Pd", "quadrupole_coupling_size_MHz": 120, "highest_NQR_line_MHz": 36.0}, "In": {"Vzz_1e21_V_per_m2": 14.4, "asymmetry": 0.0, "isotope": "115In", "quadrupole_coupling_size_MHz": 270, "highest_NQR_line_MHz": 44.9}, "Ga": {"Vzz_1e21_V_per_m2": 7.87, "asymmetry": 0.04, "Vzz_axis": "along c (towards a neighbouring Pd)", "isotope": "69Ga", "quadrupole_coupling_size_MHz": 32.5, "highest_NQR_line_MHz": 16.3}}}, "structure": {"cell": {"a": 4.501, "c": 5.595}, "sites": [["Ti", "2g", 0, 0, 0.2368], ["Pd", "1c", "1/3", "2/3", 0], ["Pd", "1f", "2/3", "1/3", 0.5], ["In", "1d", "1/3", "2/3", 0.5], ["Ga", "1e", "2/3", "1/3", 0]], "relaxed_in": "r²SCAN", "starting_structure": "a calculated one from the Open Quantum Materials Database"}, "ground_state": {"method": "r²SCAN", "program": "our DFT code", "energy_above_hull_meV_per_atom": 39, "magnetic_order": "antiferromagnetic"}, "notes_on_the_results": {"notes": ["By Löwdin's projections, Ga's p orbital along the axis of Vzz holds 0.76 electrons, and the two across it 0.93 each on average. These counts move charge from anions to cations, so they compare only between sites with like neighbours, and to about 0.03 electron. In our tests an imbalance of under 0.2 electron followed the gradient poorly.", "The gradient at Pd1 and Pd2 is what is left of large parts that cancel. In our repeats of gradients over 0.3 × 10²¹ V/m² that passed our other checks, our DFT code's and VASP's sizes differed by over a quarter at 3 of 36 sites of Pd and 12 of 55 of Pt.", "At Ti, Pd1, Pd2 and In, a coarser mesh of k-points may change the gradient by up to a quarter, or by 0.04 × 10²¹ V/m² where it is small.", "The remaining notes are on the crystal's structure and ground state.", "Only some starts reach its moments, and DFT often gives such a metal moments that the real one lacks, so this one's may not be real."]}, "run_times": {"this_property": ["Our DFT code, r²SCAN single point with electric field gradients, 2 runs (12 atoms, spin-polarised): 49 s (540 k-points) and 73 s (1,080 k-points) on 16 vCPUs (AMD EPYC).", "Our DFT code, r²SCAN single point (12 atoms, 540 k-points, spin-polarised): 56 s on 16 vCPUs (AMD EPYC).", "Together these used 47 vCPU-minutes."]}}